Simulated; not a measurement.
{"property": "capture of carriers at a defect's level", "host": "rock-salt MgO", "formula": "MgO", "space_group": "Fm-3m", "defect": "a vacancy of Mg", "symbol": "v_Mg", "level": "(+1/0)", "series": ["Capture at the levels of v_Mg in rock-salt MgO", "Capture at the (+1/0) level of v_Mg in rock-salt MgO, alone and with a neighbouring defect", "Capture at the (+1/0) level of defects on a site of Mg in rock-salt MgO", "Capture at the (+1/0) level of a vacancy on a cation's site, in several hosts"], "method": "Every value is calculated by DFT, and not measured, in our plane-wave PAW DFT code. Each is under its method's name: the screened hybrid HSE06; DD-r²SCAN, which is r²SCAN with a share of 1/ε∞ = 0.333 of unscreened exact exchange; the middle-range hybrid HISS; or plain r²SCAN, whose gap is too narrow. The cell has 160 sites, on r²SCAN's lattice, with one mean-value k-point and smooth cutoffs centred on 510 eV (HSE06 and HISS) and 540 eV (DD-r²SCAN and r²SCAN). Each charge's start came from a search of many sites, shapes and spins in r²SCAN and HSE06, on an earlier build. HSE06 relaxed those starts. To find two states that a downhill path joins, one charge's structure is then given the other charge and relaxed. Each method relaxed both states at those spins, and followed each along the line through the minima, with closed shells kept unpolarised. Lower electronic states were searched for at both minima's structures, and not at the other points. The points take a looser SCF tolerance than the default, which moved a test's energy by under 0.2 meV. Where the carrier leaves its orbital on the defect, the difference of the two curves is extended as a straight line. Levels have Kumagai and Oba's correction (Phys. Rev. B 89, 195205), and count from that method's own band edges. The ions beyond the cell are added, as a second vibration that a point charge displaces, to the relaxation energies, Huang–Rhys factors, light, barriers and cross-sections. Cross-sections follow Alkauskas, Yan and Van de Walle (Phys. Rev. B 90, 075202), on each method's anharmonic curves. All take HSE06's electron–phonon coupling with the bands within 26 meV of the edge, uncorrected for the cell's charge, and a point charge's Sommerfeld factor at HSE06's harmonic mean mass. That analysis is by our own code. There is no spin–orbit coupling, dispersion term, vibrational entropy or narrowing of the gap by vibrations.", "lab_check": {"result": "This kind missed most of the marks that were set before it was compared with measurements. Only its levels passed. The figures are HSE06's, mostly for Si, Ge and GaN, and no gate oxide or silicon nitride was checked.", "levels": "Passed in HSE06 and DD-r²SCAN, and missed in the other two. 55 of 57 were found, and missed by 0.13 eV on average (10% of the gap), and by up to 0.67. DD-r²SCAN's missed by 0.13, HISS's by 0.18 and r²SCAN's by 0.28. Differences within a host missed by 0.14 eV, which is 90% of their mean size, though those over 0.2 eV had the right sign in 93% of pairs. The only three in oxides (Ga₂O₃ and ZnO) were all about 0.4 eV too shallow (34 to 71% of their depth). HSE06's gaps of GaN and AlN are 8% too narrow, and the other hybrids' 5 to 16% too wide. Oxides' gaps may be further off.", "relaxation_energies": "Missed. 20 were too large by 0.17 eV on average (53% of the measured mean), as an offset and not a factor, and the other hybrids' were larger still. In GaN about 0.07 eV of that comes from how the measured ones are defined. Changes within a host were good to 28%, and those over 0.1 eV had the right sign in 96% of pairs. Ten phonon energies were 37% too low, largely as they leave out the ions beyond the cell.", "light": "Missed. All 16 energies were too low, by 0.45 eV on average (17%; DD-r²SCAN's missed by 12% and HISS's by 11%) and by up to 1.3 in ZnO, though changes over 0.2 eV within a host all had the right sign. Ten widths in GaN were within 11% on average, but their order was unreliable.", "cross_sections": "Missed badly. 30 of 44 got a value. The 16 that release under three times their relaxation energy were off by a median factor of 10, and by up to 10⁵. The other 14 were off by a median factor of about 6,000, and by up to 10¹⁰ or more, nearly all too low, as were all 7 at attractive centres.", "barriers": "Missed. The cross-sections' own had a value for only 11, which missed by 0.02 eV on average, or as much as their size. Of the 16 classical barriers on the curves, 8 were under 0.1 eV, and the rest were 0.12 to 2.3 eV. So a high barrier or a small cross-section here doesn't show that the real capture is slow."}, "known_error": "A random sample, of 69 levels of 25 defects, was repeated in HSE06 in a cell about twice as large, at one k-point. In gaps over 2 eV the levels moved by 0.3% of the gap on average, the relaxation energies by 1.5% of their mean and the barriers by 5% of theirs. In narrower gaps those were 1.3%, 7% and 27%, the last mostly in a few cases. Cross-sections typically moved under twofold, but at worst by over 10⁵ (in Ge). By the later, fuller set of those repeats, about one in nine distances between the minima, and one in seven Huang–Rhys factors, moved by 10% or more. Searching 26 crossings in all coordinates changed their barriers by about 20% of their mean, and lowered 5 by over 0.1 eV. In a small cell, VASP's HSE06 repeated 172 sums of the two relaxation energies to 0.3% of their mean in the wider gaps, and to 0.5% in the narrower. In one more it ended in another electronic state, and was 55% higher. A barrier that rests on an extended curve is rough. Searching 61 defects again, with three times the random moves, found a lower state at 7 of their 183 stable charges (4%).", "definitions": "Q is the mass-weighted distance along the straight line from the higher charge's minimum (x = 0) to the lower's (x = 1). A charge's relaxation energy is its energy at the other's structure above its own minimum. Its phonon energy is from the cell's curvature along Q about that minimum, and its Huang–Rhys factor counts the phonons in its relaxation. A barrier on the curves is the least classical energy at which the two states meet, with the carrier at its band's edge. Tunnelling or a crossing off the line can make a real activation energy far lower, and a repulsive centre's field adds to it. Marcus's is (released − λ)²/4λ, for the mean relaxation energy λ, where the two are within twofold. A capture is inverted if it releases more than the final charge's relaxation energy. Light's energies are vertical ones, between the level and that band's edge. They're given where they lie in the gap and both charges keep the carrier on the defect, and don't show that it glows. A width is at half height, for a Gaussian. It takes one vibration along the line for all those in the cell, and so is narrower than they would give wherever soft and stiff ones both take part. A cross-section is for direct capture by many phonons alone, into one final structure, and is the coefficient over √(3kT/m), with the density-of-states mass. It leaves out capture through excited or hydrogen-like states, other vibrations, Auger capture and light, so a real one can be far larger. The carrier is taken to be in its band, though many oxides trap holes by themselves. A host's atom between the sites, with an empty site beside it, has sometimes just swung aside by about 1 Å, with its bonds whole. A small v is a vacancy.", "notes_with_values_in_HSE06_unless_they_name_another_method": ["Some of these results are doubtful; see the notes after them."], "band_gap_eV": {"HSE06": 6.54, "DD-r²SCAN": 8.62, "HISS": 7.81, "r²SCAN": 5.69}, "level_above_valence_band_eV": {"HSE06": 0.33, "DD-r²SCAN": 1.4, "HISS": 0.81, "r²SCAN": -0.08}, "distance_between_the_minima_u½Å": {"HSE06": 1.32, "DD-r²SCAN": 1.61, "HISS": 1.61, "r²SCAN": 0.32}, "longest_move_of_an_atom_Å": {"HSE06": 0.12, "DD-r²SCAN": 0.15, "HISS": 0.15, "r²SCAN": 0.02}, "part_of_each_relaxation_energy_from_ions_beyond_the_cell_eV": 0.42, "states": [{"charge": 1, "net_spin_μB": 3, "structure_in_HSE06": "A 6-fold site of Mg is empty.", "relaxation_is_a_rough_one_from_an_extended_curve_in": "HSE06", "relaxation_energy_eV": {"HSE06": 0.87, "DD-r²SCAN": 1.29, "HISS": 1.22, "r²SCAN": 0.44}, "phonon_energy_meV": {"HSE06": 49, "DD-r²SCAN": 56, "HISS": 56, "r²SCAN": 38}, "Huang_Rhys_factor": {"HSE06": 14.0, "DD-r²SCAN": 20.0, "HISS": 19.0, "r²SCAN": 5.2}}, {"charge": 0, "net_spin_μB": 2, "structure_in_HSE06": "A 6-fold site of Mg is empty.", "relaxation_energy_eV": {"HSE06": 0.97, "DD-r²SCAN": 1.41, "HISS": 1.41, "r²SCAN": 0.45}, "phonon_energy_meV": {"HSE06": 59, "DD-r²SCAN": 62, "HISS": 62, "r²SCAN": 46}, "Huang_Rhys_factor": {"HSE06": 14.0, "DD-r²SCAN": 21.0, "HISS": 21.0, "r²SCAN": 5.3}}], "electron_capture": {"reaction": "v_Mg(+1) + e⁻ → v_Mg(0)", "centre": "attractive", "energy_released_eV": {"HSE06": 6.21, "DD-r²SCAN": 7.23, "HISS": 7.0, "r²SCAN": 5.78}, "barrier_rests_on_an_extended_curve_in": "HSE06, DD-r²SCAN, HISS and r²SCAN", "barrier_on_the_curves_eV": {"HSE06": "over 2.5", "DD-r²SCAN": "over 2.5", "HISS": "over 2.5", "r²SCAN": "over 2.5"}, "Marcus's_barrier_eV": {"HSE06": "over 2.5", "DD-r²SCAN": "over 2.5", "HISS": "over 2.5", "r²SCAN": "over 2.5"}, "emitted_light_eV": {"HSE06": 5.24, "DD-r²SCAN": 5.81, "HISS": 5.6, "r²SCAN": 5.33}, "its_width_at_0_K_eV": {"HSE06": 0.55, "DD-r²SCAN": 0.67, "HISS": 0.67, "r²SCAN": 0.47}, "absorbed_light_that_frees_the_carrier_eV": {"DD-r²SCAN": 8.52}, "doubts_on_the_cross_section": "In HSE06 the capture releases over three times its relaxation energy, where one vibration gives far too little, and other routes usually take over. The coupling along the line is very weak, as it is where symmetry forbids it, so other vibrations, or a band just past the edge, may carry the capture. An attractive centre often captures much faster through its hydrogen-like states.", "direct_multiphonon_cross_section_at_300_K_cm²": {"HSE06": "under 1e-24", "DD-r²SCAN": "under 1e-24", "HISS": "under 1e-24", "r²SCAN": "under 1e-24"}, "in_HSE06": {"coupling_eV_per_u½Å": 0.0038, "coupling_taken_at": "v_Mg(+1)", "Sommerfeld_factor_at_300_K": 9.9}}, "hole_capture": {"reaction": "v_Mg(0) + h⁺ → v_Mg(+1)", "centre": "neutral", "energy_released_eV": {"HSE06": 0.33, "DD-r²SCAN": 1.4, "HISS": 0.81, "r²SCAN": -0.08}, "barrier_rests_on_an_extended_curve_in": "HSE06, DD-r²SCAN and HISS", "barrier_on_the_curves_eV": {"HSE06": 0.09, "DD-r²SCAN": 0.0, "HISS": 0.06, "r²SCAN": 0.16}, "Marcus's_barrier_eV": {"HSE06": 0.09, "DD-r²SCAN": 0.0, "HISS": 0.05, "r²SCAN": 0.16}, "emitted_light_eV": {"DD-r²SCAN": 0.1}, "absorbed_light_that_frees_the_carrier_eV": {"HSE06": 1.3, "DD-r²SCAN": 2.81, "HISS": 2.21, "r²SCAN": 0.36}, "direct_multiphonon_cross_section_at_300_K_cm²": {"HSE06": 1.7e-16, "DD-r²SCAN": 3.6e-15, "HISS": 6.2e-16, "r²SCAN": 1.5e-18}, "its_range_among_the_hybrids_in_decades": 1.3, "in_HSE06": {"coupling_eV_per_u½Å": 0.024, "coupling_taken_at": "v_Mg(+1)", "Sommerfeld_factor_at_300_K": 1.0, "coefficient_at_300_K_cm³_per_s": 1.3e-09, "cross_section_cm²": {"150 K": 1.8e-16, "450 K": 2.1e-16}, "its_activation_energy_near_300_K_eV": 0.01}}, "agreement_between_methods": {"the_level_lies": {"in the gap's lower half": "HSE06, DD-r²SCAN and HISS", "outside the gap": "r²SCAN"}, "the_lower_barrier_on_the_curves_is": {"the hole's": "HSE06, DD-r²SCAN, HISS and r²SCAN"}, "the_electron's_capture_is": {"inverted": "HSE06, DD-r²SCAN, HISS and r²SCAN"}, "the_hole's_capture_is": {"not inverted": "HSE06, HISS and r²SCAN", "inverted": "DD-r²SCAN"}, "range_of_λ_among_the_hybrids_as_percent_of_its_mean": 37}, "atoms_in_HSE06": {"orbital_that_takes_the_carrier": "By Löwdin's projections at x = 0.5 and one k-point, which can make like atoms differ, it has 42% on O3 (mostly p), 14% on O4 (mostly p) and 14% on O5 (mostly p), and 5% on the half of the atoms that is furthest from the defect.", "bonds_and_near_distances_that_change_most_Å_from_+1_to_0": ["O3–Mg5 2.236 → 2.010", "O3–O4 3.022 → 3.149", "O3–O6 4.333 → 4.459", "O3–O5 3.027 → 3.149", "Mg2–O7 2.078 → 2.172", "Mg1–O8 2.079 → 2.172", "Mg3–O3 2.128 → 2.040", "O3–Mg4 2.128 → 2.040", "O3–Mg1 2.143 → 2.056"], "shortest_distances_between_a_vacancy's_neighbours_Å": ["O–O 2.97 → 3.06 (2.97 in the perfect crystal)", "O–O 2.97 → 3.06 (2.97 in the perfect crystal)", "O–O 3.03 → 3.06 (2.97 in the perfect crystal)", "O–O 3.03 → 3.05 (2.97 in the perfect crystal)", "O–O 3.03 → 3.06 (2.97 in the perfect crystal)", "O–O 3.04 → 3.06 (2.97 in the perfect crystal)"], "columns": "atom | place at x = 0, in Å from the defect's middle | move to x = 1, in Å | moments at x = 0 and 1, in μB | Bader charges likewise", "nearest_atoms": ["O1 | -2.10 -0.01 0.00 | 0.00 0.01 0.00 | 0.73 0.74 | -1.08 -1.07", "O2 | 2.10 -0.01 0.00 | 0.00 0.01 0.00 | 0.73 0.74 | -1.08 -1.07", "O3 | 0.00 -2.11 0.00 | 0.00 -0.12 0.00 | 0.69 0.05 | -1.12 -1.68", "O4 | 0.00 -0.02 2.19 | 0.00 0.02 0.04 | 0.15 0.05 | -1.60 -1.68", "O5 | 0.00 -0.02 -2.19 | 0.00 0.02 -0.03 | 0.14 0.05 | -1.61 -1.68", "O6 | 0.00 2.23 0.00 | 0.00 0.00 0.00 | 0.04 0.05 | -1.68 -1.68", "Mg1 | 0.00 -2.06 -2.14 | 0.00 0.01 0.09 | 0.00 0.00 | 1.74 1.74", "Mg2 | 0.00 -2.07 2.14 | 0.00 0.01 -0.09 | 0.00 0.00 | 1.74 1.74", "Mg3 | -2.13 -2.14 0.00 | 0.09 -0.01 0.00 | 0.01 0.01 | 1.74 1.74", "Mg4 | 2.13 -2.14 0.00 | -0.09 -0.01 0.00 | 0.01 0.01 | 1.74 1.74", "Mg5 | 0.00 -4.34 0.00 | 0.00 0.10 0.00 | 0.02 0.00 | 1.73 1.73", "O7 | 0.00 -2.12 4.22 | 0.00 0.00 0.00 | 0.00 0.00 | -1.73 -1.74", "O8 | 0.00 -2.12 -4.22 | 0.00 0.00 0.00 | 0.00 0.00 | -1.73 -1.74"]}, "curves_in_HSE06": {"columns": "x | Q in u½Å | the cell's energy in eV above its own minimum, of v_Mg(+1) | of v_Mg(0). Brackets mark a point that the curve leaves out, as one charge's electrons are changing their state there or before it, and a dash one that wasn't obtained.", "points": ["-2.12 | -2.80 | 2.586 | –", "-1.56 | -2.06 | 1.398 | –", "-1.04 | -1.37 | 0.609 | (1.684)", "-0.55 | -0.73 | 0.166 | 1.063", "0.00 | 0.00 | 0.000 | 0.545", "0.25 | 0.33 | 0.030 | 0.338", "0.50 | 0.66 | 0.110 | 0.163", "0.75 | 0.99 | (0.217) | 0.043", "1.00 | 1.32 | (0.325) | 0.000", "1.46 | 1.93 | (0.565) | 0.166", "1.85 | 2.45 | – | 0.625", "2.25 | 2.97 | – | 1.427", "2.63 | 3.49 | – | 2.637"]}, "host_crystal": {"primitive_cell_Å": ["2.1019 -2.1019 0.0000", "-2.1019 0.0000 -2.1019", "2.1019 2.1019 0.0000"], "supercell_matrix": [[1, 4, 5], [-1, -2, 3], [3, -2, -1]], "nearest_image_Å": 12.6, "means_over_directions_in_r²SCAN": {"optical_permittivity": 3.01, "static_permittivity": 9.8, "mean_longitudinal_optical_phonon_meV": 89}, "masses_of_one_band_and_valley_in_HSE06": {"electron": {"density_of_states": 0.36, "harmonic_mean": 0.36}, "hole": {"density_of_states": 2.3, "harmonic_mean": 0.86}}}, "notes_on_the_results": {"notes_with_values_in_HSE06_unless_they_name_another_method": ["In HSE06 the carrier moves to other atoms on the way to the conduction band, and the curves follow it. Its first orbital might give a lower barrier.", "In HSE06 the curves leave out one or more points at or between the minima, from where the energy or slope breaks from their trend, so barriers beyond that are less sure.", "In DD-r²SCAN and HISS the carrier changes its orbital on the defect between the minima. The curves keep to one orbital, so barriers beyond that change are less sure.", "In r²SCAN the level lies outside the gap, so one of the two charges would give up its carrier to a band.", "In r²SCAN the carrier's orbital reaches across much of the cell, so its values may depend on the cell's size."]}, "run_times": ["HSE06 relaxation and search for lower electronic states in our DFT code, 3 runs (159 atoms): 26 to 29 s each on one H100.", "HSE06 in our DFT code: both charges' relaxations, the points of both curves, and the searches for lower electronic states (159 atoms): 236 s on one H100.", "HSE06 relaxation of the perfect supercell, and band edges in the primitive cell, in our DFT code (160 atoms): 14 s on one H200.", "HSE06 electron–phonon couplings with the band edges in our DFT code (159 atoms): 154 s on one H100.", "DD-r²SCAN in our DFT code: both charges' relaxations, the points of both curves, and the searches for lower electronic states (159 atoms): 295 s on one H100.", "DD-r²SCAN relaxation of the perfect supercell, and band edges in the primitive cell, in our DFT code (160 atoms): 20 s on one H200.", "HISS in our DFT code: both charges' relaxations, the points of both curves, and the searches for lower electronic states (159 atoms): 231 s on one H100.", "HISS relaxation of the perfect supercell, and band edges in the primitive cell, in our DFT code (160 atoms): 35 s on one H200.", "r²SCAN in our DFT code: both charges' relaxations, the points of both curves, and the searches for lower electronic states (159 atoms): 1,328 s on 32 vCPUs (Intel Xeon).", "r²SCAN relaxation of the perfect supercell, and band edges in the primitive cell, in our DFT code (160 atoms): 13 s on 32 vCPUs (AMD EPYC)."]}